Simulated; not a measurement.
{"formula": "Rb3Sc2PuSe6", "space_group": "C2/m", "property": "band gap", "method": {"name": "HSE06, without phonons or spin–orbit coupling", "program": "dft", "known_error": "We have no test on such magnets, and in our tests on four magnetic dioxides of actinides HSE06 missed the measured gap by 0.3 eV on average."}, "notes": ["The least direct gap is taken within one spin.", "Spin–orbit coupling, which is left out, splits a partly filled f shell, and may change this gap markedly.", "Coordinates of k are in the reciprocal axes of the conventional cell.", "The remaining notes are on the crystal's structure and ground state.", "A partly filled 5f shell has several states in r²SCAN, and a calculation can end in one that is up to 0.1 eV per atom above the lowest, with another gap and another ranking of the magnetic orders.", "r²SCAN puts the filled 5f levels of plutonium too high and the empty ones too low, so the real gap may be much wider than r²SCAN's.", "r²SCAN+rVV10 can choose the wrong magnetic order, or give one to a crystal that really has none."], "caution": "The crystal's structure or ground state is in some doubt; see the notes after the results.", "structure": {"cell": {"a": 7.097, "b": 12.36, "c": 8.2, "beta": 106.92}, "sites": [["Rb", "2a", 0, 0, 0], ["Rb", "4g", 0, 0.3376, 0], ["Sc", "4h", 0, 0.1671, 0.5], ["Pu", "2d", 0, 0.5, 0.5], ["Se", "4i", 0.2132, 0, 0.6901], ["Se", "8j", 0.2388, 0.3244, 0.6917]], "relaxed_in": "r²SCAN+rVV10", "starting_structure": "a calculated one from the Alexandria database"}, "values": {"band_gap_eV": 1.99, "gap_type": "indirect", "valence_top_at": "Γ", "conduction_bottom_at": "zone-boundary point k = (0, 1, 0)", "least_direct_gap_eV": 2.63, "least_direct_gap_at": "Γ", "band_gap_with_spin_orbit_eV": null}, "ground_state": {"method": "r²SCAN+rVV10", "program": "dft", "energy_above_hull_meV_per_atom": 10, "band_gap_eV": 0.91, "band_gap_with_spin_orbit_eV": 0.79, "magnetic_order": "ferromagnetic", "kind_of_order_is_decided_in_this_method": false}, "notes_on_the_results": {"notes": ["Both edges belong to the majority spin.", "HSE06 with spin–orbit coupling isn't set up here for magnets. The change that the coupling makes in r²SCAN+rVV10 would leave a gap of 1.87 eV, but what it does to this partly filled shell there needn't hold in HSE06.", "The remaining notes are on the crystal's structure and ground state.", "The ground state's moments on plutonium are the spins alone, without the orbital moments that spin–orbit coupling brings. The real moments on plutonium, and their order, may be quite different, or they may vanish.", "The magnetic order is undecided, since the lowest states are too close to rank with confidence. The spins lie 7.1 Å or more apart and hardly couple, so they would be paramagnetic at all but the lowest temperatures.", "The gap depends on the order: in r²SCAN+rVV10 and on the same k-points, another state, with opposed spins and no net moment, has a gap that is 0.09 eV wider."]}, "run_times": {"this_property": ["HSE06 single point with band energies, 2 runs (12 atoms, 3×3×3 k-mesh, bands at 7 k-points, spin-polarised): 5.9 to 28 min each on 16 vCPUs (Intel Xeon).", "PBEsol+U single point, 2 runs (12 atoms, 8 k-points, spin-polarised): 18 to 23 s each on 4 vCPUs (Intel Xeon).", "PBEsol+U search for the lowest filling of the orbitals (12 atoms, 8 k-points, spin-polarised, light settings): 2.9 min on 4 vCPUs (Intel Xeon).", "Together these used 9.2 vCPU-hours."]}}